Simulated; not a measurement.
{"formula": "Ag2Al2TeSe3", "space_group": "C2", "property": "spin–orbit splittings at the band edges", "method": {"name": "r²SCAN with spin–orbit coupling", "program": "dft", "known_error": "In our tests on 11 semiconductors with no atom heavier than tellurium, r²SCAN's split-off energies were typically 5% under the measured ones (in Carrier and Wei, arXiv:cond-mat/0403409), while its gaps are usually too narrow, and its spin splittings have had only one test against measurement (Sakano et al., arXiv:1205.3005)."}, "notes": ["The bands, and so the gap, were made self-consistent with spin–orbit coupling, with no atom moved.", "Coordinates of k are in the reciprocal axes of the conventional cell.", "The remaining notes are on the crystal's structure and ground state.", "r²SCAN+rVV10 puts Cu's and Ag's filled d levels too high, so such a compound's gap is typically 0.6 to 1.1 eV too narrow, and can close."], "caution": "Some of these results are doubtful; see the notes after them.", "structure": {"cell": {"a": 12.585, "b": 6.009, "c": 6.137, "beta": 117.71}, "sites": [["Ag", "4c", 0.1334, 0, 0.872], ["Al", "4c", 0.1289, 0.5242, 0.3889], ["Te", "2a", 0, 0.2872, 0], ["Se", "2b", 0, 0.7358, 0.5], ["Se", "4c", 0.2499, 0.2696, 0.711]], "relaxed_in": "r²SCAN+rVV10", "starting_structure": "a calculated one from the Open Quantum Materials Database"}, "values": {"r²SCAN_gap_without_the_coupling_eV": 1.72, "r²SCAN_gap_with_the_coupling_eV": 1.65, "valence_top_at": "near k = (0.05, 0, −0.04)", "conduction_bottom_at": "Γ", "valence_spin_splitting_meV": 33, "valence_spin_splitting_coefficient_α_eV_Å": 0.39, "conduction_spin_splitting_meV": 0, "conduction_spin_splitting_coefficient_α_eV_Å": 0.08}, "ground_state": {"method": "r²SCAN+rVV10", "program": "dft", "energy_above_hull_meV_per_atom": 29, "magnetic_order": "none"}, "notes_on_the_results": {"notes": ["Without the coupling, the valence edge at Γ has three levels within 334 meV. With it, the second pair of levels there lies 193 meV lower than the first, and the third 500 meV lower. The closest fit to one threefold level has a split-off energy of 330 meV. That doesn't count as a value, since levels so far apart may be unrelated, and fit by chance.", "Without the coupling, the conduction edge isn't a threefold level that lies clear of the other bands, so it gets no split-off energy.", "Spins at the valence edge: the band's two branches lie 33 meV apart. The edge lies 0.043 Å⁻¹ from Γ, where time reversal makes them meet, and 7.1 meV higher than the band there. Near Γ they part by 2αk, with a linear coefficient α of 0.39 eV Å roughly along [0 0 1], 0.31 along [0 1 0], and next to nothing at right angles to both. The spins turn the opposite way to k as k goes round the point, in Dresselhaus's pattern. Their component along any one axis makes up at most 69% of their squared length, with each direction of k weighted by its splitting squared. But the spin–orbit field that splits the branches keeps less to one axis than the spins do, since they follow it more fully along some axes than along others. The field's share, which is the largest α² over the sum of α² along α's three principal axes, is 61%, and counts as the overall share.", "Spins at the conduction edge: the band's two branches lie within 1 meV of each other. Near Γ they part by 2αk, with a linear coefficient α of 0.08 eV Å roughly along [1 0 2] and next to nothing across it. The spins mix Rashba's pattern with Dresselhaus's. Their component along any one axis makes up at most 73% of their squared length, with each direction of k weighted by its splitting squared."]}, "run_times": {"this_property": ["r²SCAN single point, 2 runs (8 atoms): 10 s (50 k-points) and 31 s (200 k-points) on 4 vCPUs (Intel Xeon).", "r²SCAN single point with band energies, 2 runs (8 atoms, 50 k-points): 16 s (bands at 5 k-points) and 47 s (bands at 106 k-points) on 4 vCPUs (Intel Xeon).", "r²SCAN+SOC single point with band energies (8 atoms, 50 k-points, with a search for the band edges): 2.3 min on 16 vCPUs (Intel Xeon).", "Together these used 43 vCPU-minutes."]}}